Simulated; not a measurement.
{"material": "amorphous HfAl₂O₅", "defect": "Mg in place of Al", "method": "These results are calculated by density functional theory, in the hybrid HSE06 unless a key names another functional. The film is modelled by 6 periodic cells, with no surface, which were chosen from 8 for a low energy and a wide gap. First the learned potential PET-MAD-S 1.6 quenched them from the melt at about 70 K/ps, with springs to keep hot anions from pairing. r²SCAN then aged each by keeping whichever of over 100 local disturbances lowered it, and r²SCAN+rVV10 relaxed it to zero stress. Plain r²SCAN then relaxed its atoms once more. Each site is a random Al atom of a cell. The film only relaxes about the defect, and isn't melted or annealed with it, so an impurity that was there during growth may be bonded otherwise. Our plane-wave PAW DFT code relaxed each charge at fixed volume and spin, first in r²SCAN (500 eV) from distorted starts and from the neighbouring charges' structures, and then in HSE06 (450 eV) from the best of those, at the k-point (¼, ¼, ¼), with Γ too for the band edges. Spin–orbit coupling and zero-point motion are left out. Charged cells have Kumagai and Oba's correction, and vertical levels that of Gake et al., both in our own code, with the film's dielectric constants from perturbation theory in r²SCAN, at Γ in one to three of its cells.", "known_error": "In our tests, mostly on vacancies, H and main-group guests in oxides and nitrides, a site's thermodynamic level in HSE06 moved by 0.05 eV in VASP at the same structures (root mean square), by 0.2 in a cell four times as large, and by 0.2 with 60% more starts, which moved a mean of six sites by 0.1. Most hardly moved, and a few by 1 eV or more. Those starts moved HSE06's vertical levels by 0.4 eV, and formation energies in both HSE06 and r²SCAN by 0.2, apart from two sites in Si₃N₄. Where we compared them, HSE06's gaps of such cells lay from about 1.5 eV under measured ones (SiO₂ and AlN) to about 1 over (Nb₂O₅), so whether a level near an edge is in a real film's gap isn't settled.", "check_against_measurements": "In HSE06, eleven vertical levels in amorphous oxides were 0.9 eV from measured absorption, photoemission and detrapping energies (root mean square), which misses our bar of 0.6, though an absorption also has the attraction that these leave out. The error in a change was 1.2 eV, against 2.1 for predicting none. HSE06's thermodynamic levels in two silicate glasses failed against redox potentials in melts: under 80% of pairs were in order, and changes were worse than predicting none. A melt compensates each charge and these cells don't, and the errors follow the defect's charge, by about 1 eV for each unit.", "definitions": "A level is the Fermi level at which two relaxed charges are equal in energy, whatever barrier lies between them. A vertical level keeps the atoms of its first charge, and has no attraction between electron and hole. Each method's edges are its own highest filled and lowest empty levels of the same cell with nothing added. They can be tail states, and they and the film's own traps can lie on the miscoordinated atoms that a fast quench leaves. U is the level at which a charge gains an electron less that at which it loses one. It is given only at sites where every carrier is on or beside the defect, and the spin on the Mg changes in both steps with no bond between anions made or broken, so its mean needn't be the difference of the mean levels. A carrier counts as spread if under about half of it lies in a sphere of 15 atoms' volume. So small a cell can't hold a shallow, hydrogen-like state. A state with no unpaired electron is spin-restricted. Each method has its own state of each charge, which is the lowest that it found, except that one with a spread carrier has to be 0.7 eV lower to count, and one with a carrier trapped elsewhere 0.5 eV. Charges that weren't tried can be lower, as the film itself can trap further carriers. A bond is any contact within 0.45 Å of the covalent radii's sum that no third atom bridges at over 80°. Formation energies have the Fermi level at the method's own valence edge, and exchange atoms with hcp Mg and fcc Al. They leave out what the glass itself gained, where undoing the defect shows a gain. If the Mg held all the change, its formal valence would be the charge plus 3. An atom's spin or share is that in its Voronoi cell.", "charges_tried": ["0", "−1"], "site": "5 of 6", "place_angstrom": [6.18, 1.04, 2.01], "bonds_of_the_Al_that_was_there_in_r2scan": "O at 1.74, O at 1.77, O at 1.77, O at 1.80 Å", "the_host_cells_atoms_by_number_of_bonds_in_r2scan": {"Al": {"4": 15, "5": 12, "6": 1}, "Hf": {"5": 1, "6": 10, "7": 3}, "O": {"2": 6, "3": 56, "4": 8}}, "structure_before_relaxing_made_from_the_r2scan_host": {"lattice_angstrom": [[10.618, 0.159, -0.004], [0.159, 11.308, 0.23], [-0.005, 0.229, 10.898]], "positions_angstrom": {"Al1": [0.99, 9.96, 5.15], "Al2": [2.52, 11.26, 3.13], "Al3": [4.6, 9.72, 4.42], "Al4": [9.24, 10.96, 9.61], "Al5": [4.25, 2.27, 3.97], "Al6": [3.45, 5.4, 7.94], "Al7": [0.37, 10.29, 1.71], "Al8": [7.95, 9.86, 1.03], "Al9": [1.33, 5.86, 6.26], "Al10": [2.02, 4.98, 10.68], "Al11": [8.77, 0.58, 6.3], "Al12": [4.76, 6.37, 10.6], "Al13": [8.96, 1.45, 0.62], "Al14": [5.3, 5.09, 2.77], "Al15": [1.32, 0.73, 10.4], "Al16": [0.28, 8.64, 10.12], "Al17": [4.34, 3.21, 1.13], "Al18": [1.11, 1.17, 5.49], "Al19": [1.08, 3.37, 8.15], "Al20": [9.32, 8.65, 3.55], "Al21": [3.36, 9.65, 9.55], "Al22": [10.14, 5.83, 8.77], "Al23": [3.46, 7.29, 4.1], "Al24": [6.49, 0.38, 4.96], "Al25": [2.28, 7.64, 0.85], "Al26": [2.99, 8.5, 6.92], "Al27": [2.62, 1.19, 8.22], "Hf28": [7.99, 7.47, 10.2], "Hf29": [9.93, 8.75, 7.07], "Hf30": [6.82, 5.94, 7.63], "Hf31": [9.13, 1.92, 3.62], "Hf32": [6.51, 9.34, 7.4], "Hf33": [1.32, 2.82, 2.35], "Hf34": [6.52, 7.05, 4.59], "Hf35": [5.72, 0.67, 9.84], "Hf36": [5.57, 2.73, 7.17], "Hf37": [8.48, 2.88, 8.6], "Hf38": [5.12, 9.12, 1.51], "Hf39": [1.18, 5.87, 3.1], "Hf40": [9.1, 4.32, 5.71], "Hf41": [8.8, 5.41, 2.33], "O42": [9.84, 7.03, 2.91], "O43": [-0.4, 8.75, 5.03], "O44": [10.76, 5.18, 5.09], "O45": [4.16, 9.29, 8.01], "O46": [4.97, 4.94, 0.99], "O47": [6.89, 5.74, 3.03], "O48": [3.45, 5.52, 9.72], "O49": [10.42, 11.64, 10.9], "O50": [6.49, 10.65, 1.79], "O51": [8.18, 5.79, 0.59], "O52": [8.33, 10.14, 6.82], "O53": [2.52, 7.51, 2.63], "O54": [5.89, 7.5, 6.52], "O55": [1.64, 2.17, 9.41], "O56": [6.76, 1.24, 6.45], "O57": [10.59, 6.75, 7.27], "O58": [5.05, 4.78, 7.62], "O59": [10.23, 1.65, 1.87], "O60": [4.64, 5.96, 4.13], "O61": [2.31, 4.28, 3.22], "O62": [3.49, 8.68, 5.24], "O63": [6.07, 6.77, 9.51], "O64": [2.81, 6.82, 7.22], "O65": [4.97, 3.37, 2.82], "O66": [10.62, 11.42, 5.97], "O67": [7.7, 8.43, 4.06], "O68": [5.77, 10.23, 5.6], "O69": [8.99, 0.97, 8.14], "O70": [7.84, 5.96, 5.76], "O71": [7.95, 7.96, 8.06], "O72": [8.13, 0.37, 4.42], "O73": [9.1, 2.97, 10.39], "O74": [4.14, 7.57, 0.55], "O75": [10.39, 9.83, 8.73], "O76": [0.83, 8.78, 0.91], "O77": [2.26, -0.05, 4.84], "O78": [2.14, 8.4, 9.92], "O79": [8.38, 5.52, 8.87], "O80": [8.55, 3.84, 3.77], "O81": [9.14, 2.3, 5.74], "O82": [1.06, 10.2, 3.36], "O83": [5.16, 8.28, 3.45], "O84": [6.88, 8.38, 0.8], "O85": [0.81, 4.68, 9.48], "O86": [9.29, 9.92, 2.24], "O87": [1.63, 1.9, 6.98], "O88": [1.64, 6.0, 0.91], "O89": [4.33, 1.43, 8.38], "O90": [7.76, 1.75, 1.97], "O91": [5.18, 1.71, 0.68], "O92": [10.57, 4.48, 2.12], "O93": [4.48, 10.43, 10.74], "O94": [1.75, 0.12, 1.15], "O95": [4.0, 10.35, 2.89], "O96": [7.82, 0.41, 10.65], "O97": [10.08, 7.26, 9.83], "O98": [0.55, 2.11, 4.11], "O99": [2.31, 11.07, 9.36], "O100": [10.04, 3.94, 7.63], "O101": [2.12, 4.47, 7.22], "O102": [8.93, 9.39, 10.57], "O103": [7.35, 3.9, 7.08], "O104": [2.63, 3.32, 0.68], "O105": [5.53, 1.03, 3.66], "O106": [4.38, 2.61, 5.63], "O107": [2.01, 6.57, 4.81], "O108": [2.95, 1.66, 2.95], "O109": [6.58, 10.49, 9.0], "O110": [6.56, 2.34, 9.05], "O111": [1.36, 9.09, 6.71], "Mg112": [6.18, 1.04, 2.01]}}, "gap_in_hse06_ev": 5.74, "gap_in_r2scan_ev": 4.64, "levels": [{"charges": "0/−1", "above_valence_edge_in_hse06_ev": 1.02, "below_conduction_edge_in_hse06_ev": 4.72, "above_valence_edge_in_r2scan_ev": 0.32, "notes_on_hse06": ["Here a carrier lies mainly on the film's atoms beyond the defect's first neighbours at charge 0, in a trap that the film has anyway or that the defect made."]}], "states_in_hse06": [{"charge": "0", "unpaired_electrons": 1, "carriers": "some trapped elsewhere in the film", "lowest_of_the_charges_tried_at_fermi_levels": "below 1.02 eV", "formation_energy_in_r2scan_ev": 3.15, "bonds_of_the_added_Mg": "O at 1.92, O at 1.93, O at 1.96, O at 1.98, O at 2.45 Å", "atoms_with_most_spin": [{"atom": "O76", "spin": 0.61, "from_the_added_atom_angstrom": 6.5, "bonds": "Al at 1.87, Al at 1.90, Al at 2.07 Å"}, {"atom": "O78", "spin": 0.35, "from_the_added_atom_angstrom": 6.6, "bonds": "Al at 1.83, Al at 1.91, Al at 1.91 Å"}], "other_minima": [{"uncorrected_energy_over_this_in_hse06_ev": 0.19, "unpaired_electrons": 1}, {"uncorrected_energy_over_this_in_hse06_ev": 0.36, "unpaired_electrons": 1}], "unpaired_electrons_tried_in_either_method": [1], "starts": {"HSE06": 3, "r²SCAN": 10}, "largest_force_ev_per_angstrom": 0.019, "relaxed_positions_of_atoms_that_moved_over_0.15_angstrom": {"Al7": [0.23, 10.63, 1.74], "Al13": [8.73, 1.57, 0.67], "Al16": [0.11, 8.71, 10.15], "O49": [10.59, 11.46, 10.77], "O50": [6.46, 10.67, 1.61], "O59": [9.99, 1.18, 1.86], "O78": [2.02, 8.57, 10.11], "O90": [7.7, 2.11, 1.98], "O91": [5.04, 1.78, 0.47], "O92": [10.54, 4.32, 2.11], "O94": [1.72, 0.42, 1.16], "O98": [0.49, 1.99, 3.99], "O105": [5.33, 0.88, 3.85], "Mg112": [6.03, 1.18, 2.08]}}, {"charge": "−1", "unpaired_electrons": 0, "lowest_of_the_charges_tried_at_fermi_levels": "above 1.02 eV", "formation_energy_in_r2scan_ev": 3.47, "correction_included_in_hse06_ev": 0.13, "bonds_of_the_added_Mg": "O at 1.90, O at 1.93, O at 1.96, O at 1.98, O at 2.49 Å", "unpaired_electrons_tried_in_either_method": [0], "starts": {"HSE06": 1, "r²SCAN": 8}, "largest_force_ev_per_angstrom": 0.016, "relaxed_positions_of_atoms_that_moved_over_0.15_angstrom": {"O50": [6.4, 10.72, 1.46], "O91": [5.04, 1.81, 0.48], "O105": [5.38, 0.87, 3.8], "Mg112": [6.09, 1.19, 2.04]}}]}